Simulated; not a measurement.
{"formula": "Ca3Pt4Zn4", "space_group": "Immm", "property": "Bader charges", "method": {"name": "r²SCAN, with Bader's analysis of the density", "program": "our DFT code", "known_error": "In our tests on over 100 crystals, our DFT code's and VASP's mean charges of an element differed by 0.01 e in the median, and by about 0.3 e at most, in perchlorates, where our DFT code's match a calculation with all the electrons."}, "notes": ["A Bader charge is not an oxidation state: in a salt it's usually smaller, and in an alloy it also counts how the atoms share the space.", "Our own script averages the atoms' charges, and gives any maximum of the density on a bond between two like atoms of a non-metal or metalloid to those atoms.", "Electrons between the atoms, as in an electride, count as an atom's unless the density has a maximum there.", "The values leave out spin–orbit coupling."], "structure": {"cell": {"a": 4.194, "b": 7.153, "c": 13.917}, "sites": [["Ca", "2a", 0, 0, 0], ["Ca", "4j", 0.5, 0, 0.3764], ["Pt", "4h", 0, 0.1892, 0.5], ["Pt", "4i", 0, 0, 0.2212], ["Zn", "8l", 0, 0.3083, 0.3271]], "relaxed_in": "r²SCAN", "starting_structure": "a calculated one from the Alexandria database"}, "values": {"mean_charges_e": {"Ca": 1.42, "Pt": -1.35, "Zn": 0.29}, "mean_basin_volumes_Å3": {"Ca": 13.0, "Pt": 27.7, "Zn": 14.7}}, "ground_state": {"method": "r²SCAN", "program": "our DFT code", "energy_above_hull_meV_per_atom": 35, "magnetic_order": "none"}, "run_times": {"this_property": ["Our DFT code, r²SCAN single point with Bader charges (11 atoms, 432 k-points): 39 s on 4 vCPUs (AMD EPYC)."]}}